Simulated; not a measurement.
{"formula": "HfPd3", "space_group": "P6_3/mmc", "property": "relaxed structure and ground state", "method": {"name": "BLYP", "program": "dft", "in_general": "The crystal is relaxed with density functional theory in a plane-wave PAW code, using BLYP, a GGA functional, with spin. DFT starts from a learned potential's guess (PET-MAD or PET-OMat) where that lies near the starting structure, and from the starting structure too where the guess goes far. A few collinear magnetic orders are tried wherever a moment survives, and the relaxation keeps the starting symmetry unless such an order lowers it. All this is at 0 K, for perfectly ordered crystals, without zero-point energy, spin–orbit coupling, a Hubbard U or long-range dispersion forces."}, "values": {"volume_Å3_per_atom": 17.0, "density_g_per_cm3": 12.16, "formation_energy_eV_per_atom": -0.838, "band_gap_eV": 0.0, "magnetic_order": "none"}, "structure": {"cell": {"a": 5.759, "c": 9.469}, "sites": [["Hf", "2a", 0, 0, 0], ["Hf", "2c", "1/3", "2/3", 0.25], ["Pd", "6g", 0.5, 0, 0], ["Pd", "6h", 0.832, 0.664, 0.25]], "relaxed_in": "BLYP", "starting_structure": "a measured one from the Crystallography Open Database", "before_relaxation": {"space_group": "P6_3/mmc", "cell": {"a": 5.595, "c": 9.192}, "sites": [["Hf", "2a", 0, 0, 0], ["Hf", "2c", "1/3", "2/3", 0.25], ["Pd", "6g", 0.5, 0, 0], ["Pd", "6h", 0.833, 0.666, 0.25]]}}, "measured": ["Measured at an unlisted temperature: a = 5.595 Å and c = 9.192 Å (Transactions of the Metallurgical Society of AIME 215, 976, 1959; COD 1523506). The relaxed volume is 9.1% larger. In the measured cell, the relaxed fractional coordinates put every atom within 0.01 Å of its measured place."], "notes_on_the_results": {"notes": ["Relaxed HfPd₃: space group P6_3/mmc, 16 atoms in the primitive cell, 17.00 Å³ per atom, 12.16 g/cm³", "Neighbours: Hf1 has 12 Pd (6 at 2.88 and 6 at 2.90 Å) [cuboctahedron]. Hf2 has 12 Pd (6 at 2.88 and 6 at 2.89 Å) [anticuboctahedron]. Pd1 has 8 Pd (4 at 2.88 and 4 at 2.89 Å) and 4 Hf (2 at 2.88 and 2 at 2.89 Å) [cuboctahedron]. Pd2 has 8 Pd (2 at 2.86, 4 at 2.89 and 2 at 2.90 Å) and 4 Hf (2 at 2.88 and 2 at 2.90 Å) [anticuboctahedron].", "Formation energy: −0.838 eV per atom, from hcp Hf (space group P6_3/mmc) and fcc Pd (space group Fm-3m, ferromagnetic in BLYP, unlike the real metal).", "Magnetism: no moments. No lower state came from starting with parallel spins.", "Band gap (BLYP): none, so it is a metal. Its electrons could fill whole bands, but these overlap the next by at least 1.16 eV. The density of states at the Fermi level, averaged over about 0.1 eV, is 0.18 per eV per atom."]}, "run_times": {"this_calculation": ["BLYP single point, 5 runs (16 atoms): from 13 s (144 k-points, light settings) to 38 s (486 k-points) on 4 vCPUs (Intel Xeon), summing to 2.0 min.", "BLYP relaxation (16 atoms, 196 k-points, 6 steps): 42 s on 4 vCPUs (Intel Xeon).", "BLYP single point with band energies (16 atoms, 245 k-points, bands at 90 k-points): 9 s on 16 vCPUs (AMD EPYC).", "Together these used 13 vCPU-minutes."]}}